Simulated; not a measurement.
{"defect": "a dangling bond on Ga, backed by two As and one O", "passivant": "Cl", "place": "0.5 Å into the GaAs from interface 2, the lower cation-terminated (001) face of GaAs under Al₂O₃", "stack": "Al₂O₃ on Ga-terminated GaAs(001)", "series": ["one dangling bond's passivants (at H121, a dangling bond on Ga, backed by two As and one O) in a stack of Al₂O₃ on Ga-terminated GaAs(001), by the passivant", "Cl on the dangling bonds in a stack of Al₂O₃ on Ga-terminated GaAs(001)"], "model": "The clean cell has 257 atoms and is 11.3 × 11.3 Å in the plane. It repeats 18 Å of GaAs and 13 Å of amorphous Al₂O₃, with no vacuum. The cell is a periodic stack of 18 Å of GaAs(001), at its own r²SCAN lattice in the plane, and 13 Å of amorphous Al₂O₃, of about 3.2 g/cm³. The channel's two faces have 31 Ga–O and 2 Ga–H bonds. The film has just enough oxygen to close every shell. The learned potentials NEP89 and PET-MAD melted the film and cooled it over about 140 ps, with restraints that kept the faces' chosen bonds, the layers and a small dipole, and kept it from crystallising. It was chosen from several such quenches for a clean gap and a weak field in the channel, in r²SCAN. r²SCAN made and undid 24 defects in it, to let it settle, and relaxed its atoms and its period. A real interface has many local structures, and this is only one model.", "method": "Plane-wave PAW DFT in our DFT code, with waves that fade out about a cutoff of 510 eV and end at 561, the one k-point (¼, ¼, ¼) and 0.01 eV of Gaussian smearing. The meta-GGA r²SCAN and the screened hybrid HSE06 each relaxed all the atoms, at a fixed lattice. The learned potential PET-MAD, which knows no charge, relaxed 10 starts of the bare defect and 40 with the passivant, and proposed their forms. Rough neutral single points, and then the relaxed states' orbitals, suggested which charges could be stable with the Fermi level between about -1.6 and 2.7 eV on HSE06's scale below. No charge past ±4 was tried, nor past ±2 in a cell that differs from the clean one only by an O atom or an added H. r²SCAN relaxed the likeliest forms, and any that were built by rule, with the charge +1, 0 or −1 when bare and +2, +1 or 0 with the passivant. In each charge that the passivated one held, it also relaxed any new form among the lowest two that another learned potential found from those forms and 32 or more distortions. For the passivated defect that search had two rounds, whose starts and forms are counted together, repeats included. The second had more and other distortions, and handed up to twice as many forms to r²SCAN. HSE06 relaxed the lowest of them, and further starts. Each charge's lowest state was then solved again with a free spin and a search for lower electronic states. A charge counts only if it stays at the defect, and its periodic images are removed by this study's own solution of Komsa and Pasquarello's model for layered dielectrics. The single points are only of the charges that HSE06 holds. So small a cell can't show a shallow level. A layer's band edges are calculated apart, in the same functional on a k-mesh, and lined up by the potential at its inner atoms. They are the bulk material's, and lack a thin layer's confinement, though a monolayer's are those of the lone sheet. A crystal's have r²SCAN's shift from spin–orbit coupling, which nothing else has, and a glass's lie in the tails of its bands. No energy has vibrations or temperature.", "known_errors": "Against 10 measured activation energies of H₂'s reaction with dangling bonds and of the H's loss, with zero-point terms, HSE06 was 0.35 eV off on average (16% of their size). That missed our marks, but beat predicting no change between like cases. The others' mean misses were: HISS 0.36 eV (17%), r²SCAN 0.39 eV (18%). At the Si and Ge of a channel, its barriers counted from H₂ in the gas were on average 0.33 eV too low (21%), and its energies to free an H atom 0.48 eV too high (18%). Some of the measured barriers count from H₂ dissolved in the oxide, which could move that first error by 0.1 eV (6%) either way. Those are all in Si, SiGe, SiC or SiO₂, and no other material's, passivant's or step's energy was checked. r²SCAN's anharmonic X–H stretches were on average 2.6% from 12 measured ones, some of them on free surfaces. That failed our check, as it did no better between like cases than predicting no change. Against 10 measured levels of dangling bonds at Si and SiC under SiO₂, HSE06 was 0.58 eV off on average (28% of the gap). That failed our check, as it did no better between like cases than predicting no change. On Si its +1/0 levels were on average 0.31 eV too low (28%), and its 0/−1 levels 0.13 eV too high (12%). On SiC those of a C adatom over a second-layer C, which may not be the measured centre, were 2.01 eV too high (62%). Against 46 measured levels of main-group defects in bulk crystals, placed in the middle of such stacks' channels, HSE06 gave a value for 43, and was 0.13 eV off on average (7% of the gap). That missed our marks, but beat predicting no change between like cases. Against 24 measured levels of transition metals placed likewise, HSE06 was 0.18 eV off on average (13% of the gap). That passed our check. Against 9 measured levels in insulators, which are less surely assigned, HSE06 gave a value for 7, and was 0.54 eV off on average (8% of the insulator's calculated gap), mostly too low. That missed our marks, but beat predicting no change between like cases. Against 36 measured valence offsets at insulators, HSE06 was 0.73 eV off on average (36% of their size), mostly too low. That missed our marks, but beat predicting no change between like cases. HSE06's isotropic hyperfine couplings were a median of 22% from 9 measured ones. That missed our marks, but beat predicting no change between like cases. This stack's HSE06 barrier for holes from GaAs into amorphous Al₂O₃, as a mean over its interfaces, is 0.04 eV (1%) under the median of 3 laboratories' measurements, which span 0.7 eV. This stack's HSE06 barrier for electrons from the valence edge of GaAs into amorphous Al₂O₃, as a mean over its interfaces, is 0.83 eV (24%) under the median of 2 laboratories' measurements. A 4×4 k-mesh moved r²SCAN's formation energies of seven defects by up to 0.03 eV (about 1%) in a stack on Si that is 12 Å wide, and a Si vacancy's by 0.18 eV (about 5%) in one of 11 Å. The search for forms had one round unless the method says two, and it can miss a lower one, above all in a glass. After one round, a harder search put some charge over 0.1 eV lower in r²SCAN in 18 of 70 random defects, by 0.55 eV on average (19% of those formation energies) and up to 1.3. After two, a third round did so in 8 of 50 others, by 0.47 eV on average (23% of those formation energies) and up to 1.0. A state with fewer than two unpaired electrons had our DFT code's light search for lower electronic states, and its standard one lowered none of 180 such states. In 139 defects, VASP's r²SCAN levels on the same structures differed by 0.02 eV on average (0.8% of the first layer's HSE06 gap). In 73 cases drawn at random, a wider search from another seed found a passivated form over 0.1 eV lower in r²SCAN for 21, by up to 3.44 eV (74% of its binding energy). In 69 cases, VASP's r²SCAN binding energy on the same structures differed by 0.03 eV on average (0.5%).", "notes": ["The stack was built round an H atom at this site, so a larger passivant may have less room than one that was there as the insulator grew.", "In each charge the search preferred forms in which the passivant stays as a cap on that atom. One with other bonds can be lower.", "With the passivant: Other charges were tried only in r²SCAN, which gave none that HSE06 took up. This cell can't show a shallow level."], "conventions": "Edges, levels and orbitals count from each functional's own valence edge of GaAs, where that layer comes nearest to the bare defect. A built-in field makes that edge vary with depth, which moves any energy that changes the charge. A binding energy is what it takes to remove the passivant, and a reaction energy is negative where passivation gives energy off. An energy at an edge or at mid-gap has the Fermi level there in GaAs, and each defect in its lowest held charge. Atoms keep their numbers in the clean stack, added ones follow those, and z runs across the layers. Each near atom is at its periodic image nearest the defect, so a bond may cross the cell's edge. An IAO charge is an atom's charge in our DFT code's intrinsic atomic orbitals.", "band_edges_eV": {"HSE06": {"GaAs": {"valence": 0.0, "conduction": 1.25}, "amorphous Al₂O₃": {"valence": -2.77, "conduction": 2.67}}, "HISS": {"GaAs": {"valence": 0.0, "conduction": 1.62}, "amorphous Al₂O₃": {"valence": -3.26, "conduction": 3.25}}, "TASK": {"GaAs": {"valence": 0.0, "conduction": 1.56}, "amorphous Al₂O₃": {"valence": -2.32, "conduction": 3.8}}, "r²SCAN": {"GaAs": {"valence": 0.0, "conduction": 0.85}, "amorphous Al₂O₃": {"valence": -2.15, "conduction": 2.22}}, "G₀W₀ from HSE06, in the bulk crystal, on HSE06's scale, with no like correction to the defect's levels": {"known_error": "G₀W₀'s edges aren't shown to be better than the hybrids'. It has no vertex terms or vibrations, its gap of Si is 1.41 eV, or 26% over the 1.12 measured at room temperature, and a start from r²SCAN made seven crystals' gaps 6 to 15% narrower.", "GaAs": {"valence": -0.58, "conduction": 0.91}}}, "binding_energy_eV": {"against a free Cl atom": {"with both in charge 0": {"HSE06": 3.63, "HISS": 3.77, "r²SCAN": 3.82}, "at the valence edge": {"HSE06": 2.77, "HISS": 2.73, "r²SCAN": 3.28}, "at mid-gap": {"HSE06": 3.39, "HISS": 3.54, "r²SCAN": 3.71}, "at the conduction edge": {"HSE06": 3.44, "HISS": 3.5, "r²SCAN": 3.78}}}, "reaction_energy_at_mid-gap_eV": {"exchanging atoms with Cl₂ molecules": {"HSE06": -2.09, "HISS": -2.34, "r²SCAN": -2.41}, "from HCl, giving off 1/2 H₂": {"HSE06": -1.11, "HISS": -1.32, "r²SCAN": -1.44}}, "effect on the gap of GaAs": {"bare, it has a deep level in the gap; with the passivant, it is neutral across the gap": ["HSE06", "HISS", "r²SCAN"]}, "lowest_held_charges_as_the_Fermi_level_rises_through_that_gap": {"bare": {"HSE06": ["+1", "0", "−1"], "HISS": ["+1", "0", "−1"], "TASK": ["+1", "0", "−1"], "r²SCAN": ["+1", "0", "−1"]}, "passivated": {"HSE06": ["0"], "HISS": ["0"], "r²SCAN": ["0"]}}, "charge_transition_levels_eV": {"bare": {"+1/0": {"HSE06": 0.86, "HISS": 1.04, "TASK": 0.64, "r²SCAN": 0.54}, "0/−1": {"HSE06": 1.05, "HISS": 1.34, "TASK": 1.07, "r²SCAN": 0.8}}, "passivated": "No deep level was found."}, "agreement_of_the_functionals": {"spread_of_the_binding_energy_at_mid-gap": "0.32 eV, or 9% of HSE06's binding energy", "all_give_the_reaction_with_the_elements_one_sign": true, "all_give_one_effect_on_the_gap": true}, "bare_at_mid-gap_in_HSE06": [{"charge": "+1", "net_spin_moment_mu_B": 0, "atoms": [{"atom": "Ga1", "bonds_angstrom": {"O117": 1.822, "As16": 2.372, "As9": 2.378}, "bond_angles_degrees": [114.7, 116.2, 123.8], "iao_charge": 0.59, "iao_charge_in_the_clean_stack": 0.39}], "largest_move_of_a_host_atom_angstrom": {"within 5 Å": 0.51, "beyond": 0.07}, "localised_orbitals": [{"eV": 1.62, "spin": "both", "filling": 0.0, "share_on_the_near_atoms": 0.55, "largest_shares": {"Ga1": 0.27, "As16": 0.05, "As9": 0.05}}], "included_correction_for_periodic_images_eV": 0.05}], "passivated_in_HSE06": [{"charge": "0", "net_spin_moment_mu_B": 0, "atoms": [{"atom": "Cl258", "bonds_angstrom": {"Ga1": 2.219}, "iao_charge": -0.23}, {"atom": "Ga1", "bonds_angstrom": {"O117": 1.863, "Cl258": 2.219, "As16": 2.407, "As9": 2.417}, "bond_angles_degrees": [93.3, 107.5, 110.2, 110.7, 110.9, 122.7], "iao_charge": 0.51, "iao_charge_in_the_clean_stack": 0.39}], "new_bonds_angstrom": {"Ga1–Cl258": 2.22}, "largest_move_of_a_host_atom_angstrom": {"within 5 Å": 0.38, "beyond": 0.09}, "included_correction_for_periodic_images_eV": 0.0, "near_atoms_angstrom": {"Ga1": [0.41, -0.81, 0.64], "Cl258": [-0.41, 0.81, -0.64], "O117": [1.32, -2.0, -0.47], "As9": [1.55, 0.75, 2.1], "As16": [-1.36, -1.95, 1.81], "Al238": [1.54, -1.77, -2.27], "O183": [0.85, -0.25, -3.22], "O126": [-3.12, 1.08, -1.42], "O173": [2.03, 2.08, -2.16], "Ga6": [-3.09, 2.11, 0.23], "Al184": [-0.66, -1.04, -3.65], "Al243": [0.99, 1.51, -3.46], "O122": [1.85, 3.45, 0.24], "Al230": [-2.2, 1.84, -2.8], "O232": [-2.12, -0.1, -3.41], "O250": [-0.54, 2.38, -3.28], "Ga4": [2.69, -3.15, 0.26], "As14": [-1.44, 3.67, 1.4], "Ga19": [0.08, -3.46, 3.11]}}], "higher_forms_with_the_passivant": {"charge 0": {"r²SCAN": [{"eV_higher": 0.68, "net_spin_moment_mu_B": 0, "new_bonds_angstrom": {"Ga1–Cl258": 2.2, "O124–Al238": 1.95, "Al133–O225": 2.27, "O174–Al243": 1.99, "O183–Al230": 1.93}, "broken_bonds_angstrom": {"Al136–O174": 2.78, "O183–Al238": 3.79, "O186–Al230": 2.95, "Al235–O249": 3.02}}]}}, "charges_tried_and_not_held_with_the_passivant": {"r²SCAN": {"+2": "a hole lay in the stack's own filled states, wholly or in part", "+1": "a hole lay in the stack's own filled states, wholly or in part"}}, "run_times": ["r²SCAN relaxation in our DFT code, 11 runs (256 to 257 atoms): 99 to 564 s each on 16 vCPUs (AMD EPYC, Intel Xeon).", "search of the defect's forms with the learned potential PET-MAD, 3 runs (256 to 257 atoms): 170 to 210 s each on 16 vCPUs (AMD EPYC).", "r²SCAN single point with a search for lower states in our DFT code, 5 runs (256 to 257 atoms): 109 to 288 s each on 32 vCPUs (AMD EPYC).", "r²SCAN rough single points on the proposed forms in our DFT code, 3 runs (256 to 257 atoms): 54 to 231 s each on 16 vCPUs (AMD EPYC).", "HSE06 relaxation in our DFT code, 5 runs (256 to 257 atoms): 23 to 37 s each on one H200.", "HSE06 single point with a search for lower states in our DFT code, 4 runs (256 to 257 atoms): 46 to 60 s each on one H200.", "HSE06 single point with a search for lower states in our DFT code (256 atoms): 51 s on one H100.", "HISS single point with a search for lower states in our DFT code, 5 runs (256 to 257 atoms): 70 to 120 s each on one H200.", "TASK single point with a search for lower states in our DFT code, 4 runs (256 to 257 atoms): 106 to 239 s each on 32 vCPUs (AMD EPYC).", "relaxations with a learned potential, and not DFT, 2 runs (257 atoms): 8 to 11 s each on one shared H100."]}